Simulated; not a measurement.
{"step": "Ni(C2H5)Cl* + H* → NiCl* + C2H6*", "face": "Ni(111)", "about": "Part of a network of reactions for the thermal atomic layer deposition of Ni on itself. The slab was cut from the crystal at rev-vdW-DF2's lattice (a = 3.497 Å), and is 6.1 Å thick, with its lowest 50% of atoms held. It's a magnet in rev-vdW-DF2, with up to 0.7 μB on an atom, and the learned potentials that proposed its structures take no spin. In rev-vdW-DF2's tests of this slab with Cl, CO and an adatom, a finer k-mesh than the energies' moved an energy of adsorption by up to 0.01 eV (0.8%), a wider cell (where the site was the same) by 0.007 eV (0.4%), and more held layers by 0.01 eV (0.6%), where the percentages are of those energies' mean size. r²SCAN+rVV10 makes the clean slab a stronger magnet than rev-vdW-DF2 does (0.81 μB an atom against 0.65), and can stand apart on it: counted from CH₄ and H₂, it puts a C atom 0.48 eV higher, against at most 0.13 on the pure metals without spin.", "method": "Plane-wave PAW DFT in our DFT code. rev-vdW-DF2 made the structures and vibrations, from starts that learned potentials proposed, and r²SCAN+rVV10, optB88-vdW and RPBE are single points on those structures. optB88-vdW is close kin to rev-vdW-DF2, so their agreement shows little, and RPBE has no dispersion, so it binds large fragments too weakly. A star marks what is adsorbed. Each fragment is alone in its cell on a clean face, where a film that grows is crowded and rough. Energies are electronic, with no zero-point energy unless they say so. The slab is Ni64, with its lowest 32 atoms held, in a cell of 0.85 nm² by 25 Å, with a dipole correction. Its k-mesh is 2×2 shifted for structures and 3×3 shifted for energies, which are extrapolated from a Gaussian smearing of 0.2 eV. Each energy had a search for lower electronic states. rev-vdW-DF2's also tested for a magnet, and the other methods have spin only where it found one. Wavenumbers are with the slab held still, so by the reduced mass the stretch of a bond to one of its atoms is too low, by up to about half where that atom is much the lighter. Reactants and products are each at their lowest found, and apart, from runs that aren't among those timed here. Atoms count as bonded within 1.22 times the sum of their covalent radii plus 0.1 Å, and hollows of different stacking aren't told apart.", "search": "The learned potential PET-MAD began 18 scans and 40 guesses with the bonds half made, and refined the lowest, which it also tried at 24 other places. Another learned potential climbed from 32 copies of the lowest tops. DFT tried 1 of the lowest paths, and a lower one may exist. Moves between sites and conformers are taken to be faster than the step. One calculator jumped between all these structures, which is the likely cause of any warning on its trajectory's energy.", "known_errors": ["Against 15 barriers of small molecules on Ru, Rh, Ir and NiAl, derived from measurements (three are those of functionals that match molecular beams, one of them RPBE), the mean absolute error was 0.41 eV (46% of the mean size) in rev-vdW-DF2, 0.50 (55%) in r²SCAN+rVV10, 0.35 (39%) in optB88-vdW and 0.16 (18%) in RPBE. On average rev-vdW-DF2 put the 7 from the gas 0.56 eV (77%) too low, the 5 splittings on the surface 0.29 eV (31%) too low and the 3 recombinations 0.28 eV (22%) too high. In rev-vdW-DF2, 29 differences between them of over 0.2 eV (0.87 on average) were 58% off, and 86% had the right sign. So rev-vdW-DF2 missed our pass mark (0.2 eV and 25%, with differences under 50% off and 85% right in sign). RPBE met it. Trends between faces are barely tested. No measured case had a halogen, a precursor or a large ligand, or was on Mo or a silicide.", "In all 26 whole reactions that were checked against tabulated enthalpies (of metal halides, carbonyls and RuO₄), all four methods put the way from the gaseous precursor to the film too far uphill, by a mean 1.6 to 1.9 eV a molecule (47% to 57% of the mean size). Their spread doesn't show this error, and how it's shared among the steps is unknown.", "A random 162 steps were searched again on PET-MAD alone, about three times as hard and from another seed. In rev-vdW-DF2 its top was over 0.1 eV lower (about 14% of a typical barrier) in 24, and that much higher in 11. Only 10 of the lower ones were converged saddles that lead to the products, and those were at most 0.5 eV lower.", "As a test of the program alone, VASP made r²SCAN+rVV10 single points on the same structures for 1099 steps of smaller fragments without spin. Its barriers differed from our DFT code's by a mean 0.004 eV (0.6% of their mean size), and by at most 0.03."], "outcome": "The top is a saddle that was converged on DFT's forces, with a negative curvature along its mode. DFT relaxations from its two sides gave the structures before and after it. Those could stop at 0.05 eV/Å, so either may be a shelf and no true minimum. It's the highest point of a path of several stages, not all of which DFT followed.", "top_above_the_reactants_eV": {"rev-vdW-DF2": 0.5, "r²SCAN+rVV10": 0.56, "optB88-vdW": 0.47, "RPBE": 0.28, "range": "0.28 eV, 62% of their mean size (0.09 eV without RPBE)"}, "reaction_energy_eV": {"rev-vdW-DF2": 0.27, "r²SCAN+rVV10": 0.32, "optB88-vdW": 0.15, "RPBE": -0.18, "range": "0.50 eV, 217% of their mean size (0.17 eV without RPBE)", "signs": "differ, but only by RPBE's"}, "rates": {"about": "By transition-state theory, at kT/h over the highest in free energy of the top and the two sides, with no tunnelling, diffusion or count of equivalent paths. Where two fragments meet, a constant is per site, and is to be multiplied by both coverages. The adsorbate's atoms vibrate harmonically on a rigid slab, with imaginary modes and those under 50 cm⁻¹ raised to that, which understates the entropy of what is loosely bound.", "°C": [200, 300, 400], "forward": {"rev-vdW-DF2_zero_point_change_to_the_top_eV": 0.02, "rev-vdW-DF2_prefactor_over_the_top_at_300_°C_per_s": "1.6e+13", "log10_rate_constant_per_s": {"rev-vdW-DF2": [7.6, 8.6, 9.3], "r²SCAN+rVV10": [6.9, 8.1, 8.9], "optB88-vdW": [7.9, 8.9, 9.6], "RPBE": [9.9, 10.5, 11.0], "range": [3.0, 2.4, 2.1], "range_without_RPBE": [1.0, 0.8, 0.7]}}, "backward": {"rev-vdW-DF2_zero_point_change_to_the_top_eV": -0.12, "rev-vdW-DF2_prefactor_over_the_top_at_300_°C_per_s": "1.6e+11", "log10_rate_constant_per_s": {"rev-vdW-DF2": [10.0, 10.2, 10.4], "r²SCAN+rVV10": [9.9, 10.1, 10.3], "optB88-vdW": [9.1, 9.5, 9.7], "RPBE": [7.6, 8.2, 8.7], "range": [2.4, 2.0, 1.7], "range_without_RPBE": [0.9, 0.7, 0.7]}}}, "in_rev-vdW-DF2": {"apart": {"Ni(C2H5)Cl*": "Ni to 3 Ni; C to 1 Ni; Cl to 1 Ni", "H*": "H to 3 Ni", "NiCl*": "Ni to 3 Ni; Cl to 1 Ni", "C2H6*": "no bond to the slab"}, "along_the_path": {"before": {"eV_against_the_top_on_the_structures_mesh": -0.12, "parting_Ni1–C2_Å": 1.96, "forming_C2–H10_Å": 2.23, "bonded": "Ni to 3 Ni; Cl to 1 Ni; H to 1 Ni"}, "top": {"eV_against_the_top_on_the_structures_mesh": 0.0, "parting_Ni1–C2_Å": 2.0, "forming_C2–H10_Å": 1.61, "bonded": "Ni to 3 Ni; Cl to 1 Ni; H to 1 Ni"}, "after": {"eV_against_the_top_on_the_structures_mesh": -0.36, "parting_Ni1–C2_Å": 2.57, "forming_C2–H10_Å": 1.14, "bonded": "Ni to 3 Ni; Cl to 1 Ni"}}, "at_the_top": {"bonds_to_the_slab_Å": {"Ni1–Ni(s)": [2.35, 2.37, 2.51], "Cl9–Ni(s)": [2.26], "H10–Ni(s)": [1.74]}, "own_bonds_Å": {"Ni1–C2": 2.0, "C2–C5": 1.52, "Ni1–Cl9": 2.2, "Ni1–H10": 1.54}, "bader_charge_e": -0.21, "bader_charges_e": {"Ni1": 0.37, "C2": -0.14, "C5": 0.03, "Cl9": -0.5}, "work_function_eV": {"clean": 5.33, "with_it": 4.69}, "d_band_centre_of_the_bonded_atoms_when_clean_eV": -1.46, "moment_of_the_cell_μB": {"clean": 41.45, "with_it": 41.66}, "largest_move_of_a_slab_atom_Å": 0.17, "wavenumbers_cm-1": "449i 45 55 61 70 116 156 175 195 197 275 287 414 499 726 863 957 1017 1149 1216 1354 1405 1426 1436 1654 2916 2934 2974 2998 3018", "structure_Å": "Ni1 0.00 0.00 1.88; C2 -1.24 0.45 3.38; H3 -2.00 1.25 3.37; H4 -0.39 0.79 3.99; C5 -1.83 -0.89 3.79; H6 -2.62 -1.21 3.08; H7 -1.08 -1.69 3.85; H8 -2.31 -0.79 4.78; Cl9 1.86 -1.07 2.40; H10 -1.34 0.75 1.81; Ni(s) 0.98 0.97 -0.04; Ni(s) -0.32 -1.29 -0.05; Ni(s) -1.50 0.89 0.08; Ni(s) 2.17 -1.23 0.17"}}, "run_times": ["a search for a fragment's poses with the learned potential PET-MAD (73 atoms): 964 s on 16 vCPUs (Intel Xeon).", "a search for a step's saddles with the learned potential PET-MAD (74 atoms): 3,041 s on 16 vCPUs (Intel Xeon).", "rev-vdW-DF2 search for a saddle and its ends in our DFT code, with the learned potential PET-MAD choosing the steps (74 atoms): 1,071 s on 16 vCPUs (AMD EPYC).", "rev-vdW-DF2 relaxation of a slab in our DFT code (64 atoms): 78 s on 16 vCPUs (AMD EPYC).", "rev-vdW-DF2 single point on a slab in our DFT code, with a search for lower electronic states, 3 runs (64 to 74 atoms): 123 to 798 s each on 16 vCPUs (AMD EPYC, Intel Xeon).", "r²SCAN+rVV10 single point on a slab in our DFT code, with a search for lower electronic states, 2 runs (64 to 74 atoms): 810 to 859 s each on 16 vCPUs (AMD EPYC).", "optB88-vdW single point on a slab in our DFT code, with a search for lower electronic states, 2 runs (64 to 74 atoms): 218 to 463 s each on 16 vCPUs (AMD EPYC, Intel Xeon).", "RPBE single point on a slab in our DFT code, with a search for lower electronic states, 2 runs (64 to 74 atoms): 187 to 219 s each on 16 vCPUs (Intel Xeon).", "searches for saddles and their ends with a learned potential, and not DFT (74 atoms): 25 s on one shared H100.", "rev-vdW-DF2 force constants of an adsorbate by finite differences in our DFT code, 2 runs (74 atoms): 707 to 736 s each on 16 vCPUs (AMD EPYC)."]}